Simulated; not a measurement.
{"formula": "YMgCrS4", "space_group": "Imma", "property": "orbital make-up of the electronic states", "method": {"name": "r²SCAN, with Löwdin's projections of the states", "program": "our DFT code", "known_error": "In our tests on 61 crystals, our DFT code and VASP agreed within 0.05 eV on a centre and 1 point on a share nine times in ten, but another choice of orbitals often changes a share by 10 to 60% of itself, and typically moves a centre by 0.1 eV, or by 0.3 for an early metal's d and 0.7 for a metal's p."}, "notes": ["Our DFT code projects the states on free atoms' orbitals, made orthogonal by Löwdin's method, and our own script averages over energy, so counts and shares are approximate.", "A shell's centre is the mean energy of the middle 80% of its filled states, over all its element's atoms, and its marks are the means around their 10% and 90% points. Its count includes its share of the bonds, so a formally empty shell has one too.", "Energies are from the valence-band top, and states are counted down to −17 eV. A shell may have gaps between its marks, so its centre is a mean and needn't be a level. Weight in a distant band can pull a mark far out, and the centre too.", "The shares of the highest filled and the lowest empty state are means over any states that are degenerate with them. Those within 0.3 eV can differ, since a flatter band nearby can outweigh that state.", "The rest of the states lies in shells that aren't named, such as most elements' outer s, or in no orbital, as between the atoms. Most metals' empty p shells aren't projected on, so their neighbours' counts and shares take in part of that weight.", "The d shell of Y is wide enough to take in part of the neighbours' states, so its weight in the filled states can be too high.", "The remaining notes are on the crystal's structure and ground state.", "r²SCAN can choose the wrong magnetic order, or give one to a crystal that really has none."], "caution": "The crystal's structure or ground state is in some doubt; see the notes after the results.", "values": {"filled_shells": {"Y 4d": {"electrons_per_atom": 1.8, "centre_eV": null, "lower_mark_eV": null, "upper_mark_eV": -1.0}, "Cr 3d": {"electrons_per_atom": 4.6, "centre_eV": -1.81, "lower_mark_eV": -4.2, "upper_mark_eV": -0.5}, "S 3p": {"electrons_per_atom": 4.9, "centre_eV": -2.1, "lower_mark_eV": -3.7, "upper_mark_eV": -0.5}}, "shares_within_0.3_eV_of_the_valence_band_top_percent": {"S 3p": 78, "Cr 3d": 18, "Y 4d": 1, "the rest": 3}, "shares_within_0.3_eV_of_the_conduction_band_bottom_percent": {"Cr 3d": 58, "S 3p": 24, "Y 4d": 4, "the rest": 14}, "shares_of_the_highest_filled_state_percent": {"S 3p": 73, "Cr 3d": 25, "the rest": 2}, "shares_of_the_lowest_empty_state_percent": {"Cr 3d": 61, "S 3p": 20, "Y 4d": 4, "the rest": 16}}, "structure": {"cell": {"a": 7.458, "b": 7.632, "c": 10.681}, "sites": [["Y", "4a", 0, 0, 0], ["Mg", "4e", 0, 0.25, 0.623], ["Cr", "4c", 0.25, 0.25, 0.25], ["S", "8h", 0, 0.0321, 0.2538], ["S", "8i", 0.2499, 0.25, 0.0209]], "relaxed_in": "r²SCAN", "starting_structure": "a calculated one from the Materials Project"}, "ground_state": {"method": "r²SCAN", "program": "our DFT code", "energy_above_hull_meV_per_atom": 74, "magnetic_order": "antiferromagnetic"}, "notes_on_the_results": {"notes": ["Part of Y 4d lies far down, among the s bands, which pull its lower mark down to −11.8 eV, and can pull its centre too, which comes out at −3.55 eV, so neither is given as a value.", "The remaining notes are on the crystal's structure and ground state.", "Without a U, the gap in r²SCAN of a compound with moments on an open d shell can be several times too narrow."]}, "run_times": {"this_property": ["Our DFT code, r²SCAN single point with density of states (28 atoms, 48 k-points, 384-point k-mesh for the density of states, spin-polarised): 90 s on 16 vCPUs (AMD EPYC)."]}}